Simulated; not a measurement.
{"formula": "BaEu2F8", "space_group": "C2/m", "property": "refractive index and optical absorption", "method": {"name": "r²SCAN by independent particles, moved to HSE06's gap, without excitons, local fields, phonons or spin–orbit coupling", "program": "dft", "known_error": "We have no test on magnets, and in our tests on 54 other crystals with direct gaps over 1.2 eV, it missed the refractive index measured below the gap by 3% on average."}, "notes": ["Spin–orbit coupling, which is left out, splits a partly filled f shell, and may change the gap and this spectrum markedly.", "The onsets share the error of HSE06's gap. We have no test on trivalent europium, whose empty 4f level may set the gap, and in our tests on three chalcogenides of divalent europium, whose gaps start from 4f levels, HSE06 was 1 to 1.5 eV narrower than the measured gap.", "The remaining notes are on the crystal's structure and ground state.", "r²SCAN puts Eu's filled 4f levels too high, which narrows the gap of a compound of divalent Eu or closes it, and its volume can be 5% too small. It also binds trivalent Eu too weakly, by about 0.6 eV for each Eu atom beyond its usual error, in our test against measurement.", "Beside the open 4f shell of trivalent Ce, Eu or Yb, the gap in r²SCAN usually opens at the 4f levels, and was 4 to 8 times too narrow in our tests on five oxides.", "r²SCAN can choose the wrong magnetic order, or give one to a crystal that really has none."], "caution": "Some of these results are doubtful; see the notes after them.", "structure": {"cell": {"a": 7.095, "b": 10.665, "c": 4.341, "beta": 100.24}, "sites": [["Ba", "2a", 0, 0, 0], ["Eu", "4h", 0, 0.3238, 0.5], ["F", "4g", 0, 0.2554, 0], ["F", "4i", 0.3844, 0, 0.2185], ["F", "8j", 0.1869, 0.1386, 0.5683]], "relaxed_in": "r²SCAN", "starting_structure": "a calculated one, made by putting other elements into a structure from the Materials Project or the Crystallography Open Database and relaxing it with the learned potential PET-OMat"}, "values": {"refractive_index_at_long_wavelengths": 1.52, "electronic_permittivity": 2.31, "refractive_index_at_589_nm": 1.53, "refractive_index_at_589_nm_by_polarisation": {"at 31° from c": 1.51, "at 20° from a": 1.53, "along b": 1.53}, "birefringence_at_long_wavelengths": 0.022, "birefringence_at_589_nm": 0.022, "abbe_number": 110, "onset_of_direct_absorption_at_1_per_μm_eV": 5.27, "onset_above_band_gap_eV": 0.02, "onset_of_direct_absorption_at_10_per_μm_eV": 6.68, "direct_absorption_at_589_nm_per_μm": 0, "efficiency_of_an_ideal_solar_cell_0.5_μm_thick_by_direct_absorption_percent": 0.0}, "ground_state": {"method": "r²SCAN", "program": "dft", "energy_above_hull_meV_per_atom": 0, "magnetic_order": "antiferromagnetic", "kind_of_order_is_decided_in_this_method": false}, "notes_on_the_results": {"notes": ["Every transition is moved up by 4.25 eV, which makes the least direct gap 5.26 eV, as in HSE06. That is also its band gap, to within 0.02 eV.", "The transition across r²SCAN's least direct gap, at Γ, is forbidden or nearly so: its Kane energy 2|p|²/m is under 0.01 eV. No transition at that point up to 3.0 eV higher has a mean Kane energy of 1 eV.", "The polarisations' onsets lie close together: their spread, from where one reaches 1 per μm to where all do, is 0.02 eV.", "Up to 12 eV, the mean ε₂, smoothed by 0.1 eV, has a peak of 0.41 at 7.0 eV.", "The shift exceeds the gap that it corrects, so the strength of the absorption near the edge is uncertain. Where that absorption is strong, the index is uncertain too, even at long wavelengths. In a magnet one shift for all transitions is crude, and those within an ion's own shell, which colour many such crystals, are missing. r²SCAN misplaces the f levels of Eu, so the transitions from or to them are unreliable.", "The remaining notes are on the crystal's structure and ground state.", "Its Eu has a moment of about 6 μB, which marks it as trivalent, or nearly so. The real trivalent ion has no moment in its ground state, since its orbital moment, which is left out here, cancels its spin. r²SCAN also puts its one empty majority-spin 4f level at or just above the Fermi level, which closes any real gap or makes it far too narrow.", "The magnetic order is undecided, since the lowest states are too close to rank with confidence.", "The gap depends on the order: in r²SCAN and on the same k-points, another state, with a net moment of 12.0 μB per formula unit, has a gap that is 0.07 eV narrower."]}, "run_times": {"this_property": ["HSE06 single point with band energies (11 atoms, 45 k-points, bands at 6 k-points, spin-polarised): 46 s on 16 vCPUs (Intel Xeon).", "r²SCAN single point with independent-particle optics (11 atoms, 288 k-points, 72-point k-mesh for the optics, 114 bands, k·p interpolation between the k-points, spin-polarised): 91 s on 16 vCPUs (Intel Xeon).", "r²SCAN single point with independent-particle optics (11 atoms, 288 k-points, 1 k-point for the optics, 44 empty bands, spin-polarised): 2.2 min on 16 vCPUs (Intel Xeon).", "Together these used 72 vCPU-minutes."]}}